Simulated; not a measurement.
{"material": "amorphous SiO₂/largely crystalline HfO₂ with an oxide layer of 50% Ce and 50% Gd, at 10.9×10¹⁴ cations/cm²", "family": "thinner and thicker dipole layers between amorphous silica and largely crystalline hafnia", "design": {"dopant": "Ce", "codopant": "Gd", "share": 50, "cations": 12}, "added_cations_1e14_per_cm2": {"Ce": 5.44, "Gd": 5.44}, "method": "Learned potentials made this structure. NEP89 quenched the two films, and PET-MAD relaxed them, and then, with every mass set to 25 u, melted the middle of the stack at 5000 K, held it at 3200 K for 4.5 ps, cooled it to 1400 K in 9 ps and then to 100 K, and relaxed it. r²SCAN in VASP at 420 eV (PAW, Γ point, dipole correction) then relaxed it for up to 12 steps, towards 0.12 eV/Å. Atoms tagged 0 stayed where the potentials put them, and those tagged 2 moved as one body. A threshold shift is the vacuum step of a blank, which is the same stack with a layer of HfO₂, less this stack's. The learned potential is poor for open 4f shells, so it melted Y in place of Gd, and only the DFT relaxation tells the two apart. There Gd is trivalent, with its 4f electrons held in the core, so their levels are left out of the gap. Our DFT code has no PAW file of Eu, Gd or Yb with 4f in the core, so VASP calculated these cells. The undoped ones are our DFT code's. The blank's layer has as many cations as this one. What HSE06 adds to the blank is taken from a blank with eight. No cell was tested for whether bonds still join the silica to the hafnia.", "check_against_measurements": "At this dose the method failed its check. With La, Al and Y, mean shifts from the blank were 0.37 V off, where predicting no shift gives 0.29, though the three came out in the measured order. From the stack with no layer, which wasn't the check's zero, they were 0.20 V off. The measured values were interpolated or scaled from other doses, and the other elements and quantities are unchecked at this one. No measured shift was compared for Ce. Measured with Gd alone, in other stacks: about −0.35 V from a cap of unknown dose, though +0.11 V without the gate's silicon overlayer (Caraveo-Frescas et al., Applied Physics Letters, 2012).", "limits": "There is no silicon channel, gate metal or fixed charge, and the layer was put at the interface by hand. The potentials have no explicit long-range electrostatics. PET-MAD's energies favour large dipoles more than r²SCAN's do, so it probably exaggerates differences between layers. The slab's free faces can set its gap. The melt's height is fixed by an assumed volume for each oxide, which the added thickness mostly repeats.", "note": "This is one small glass. Its step scatters from glass to glass by 0.6 to 1.2 V, depending on the layer, so only the mean of many is a prediction. A state's shares are of its weight inside VASP's PAW spheres, and another division would give other shares.", "zero_of_the_shifts": "The blank only adds HfO₂ to HfO₂, which should shift nothing, yet its vacuum step lies 0.41 ± 0.05 V from that of the stack with no layer, for an unknown cause. So the zero of these shifts is unsure by about that much, and those from the blank were mostly more negative than the measured ones.", "threshold_shift_of_all_cells_V": {"mean": -0.702, "standard_error": 0.07, "cells": 125, "mean_from_the_stack_with_no_layer": -0.285}, "r2SCAN": {"vacuum_step_hafnia_less_silica_eV": -2.813, "slab_gap_eV": 0.923, "highest_filled_state_shares": {"Si": 0.01, "O": 0.93, "Hf": 0.0, "Ce": 0.02, "Gd": 0.05}, "lowest_empty_state_shares": {"Si": 0.0, "O": 0.02, "Hf": 0.0, "Ce": 0.98, "Gd": 0.0}, "threshold_shift_V": 1.465, "largest_force_left_eV_per_angstrom": 0.149, "dopants": {"Ce": {"effective_coordination_number": 4.72, "oxygen_bond_angstrom": 2.223, "share_of_its_oxygens_on_Si": 0.24, "share_of_its_oxygens_on_Hf": 0.44}, "Gd": {"effective_coordination_number": 5.14, "oxygen_bond_angstrom": 2.283, "share_of_its_oxygens_on_Si": 0.45, "share_of_its_oxygens_on_Hf": 0.41}}, "Si_O_Si_bridges": 40, "oxygens_on_one_Si": 17, "O_O_bonds": 0}, "structure_from_the_learned_potentials": {"cell_angstrom": [10.5, 10.5, 31.0], "elements": "Si O Si Si Si O O O O Si O O Si O O O O O Si O O Si O O Si Si O Si O Si O O O O Si O O Si O Si O O O Si Si O Si Si Si O Si O O O Si O O O O O O O O Si O O O O O Si O O O Hf Hf Hf Hf Hf Hf O Hf O Hf O O O O O Hf Hf O O O O Hf O O O Hf O O O O O Hf O O O O Hf Hf Hf Hf O O O O O O O O Hf O Hf O O O Hf O O O O Hf O O O O Hf O Hf O O Hf O O O O Ce O O Gd O Gd Gd O Ce Gd Ce O O O O O O O O O Ce O Gd Ce O O O O Ce Gd", "tags": "111101100011101111100011001001100010010001111001001111000110010000110111121221211111212122211222211112121211212212112211112112211122112222221222111111111111111111111111111111111", "positions_angstrom": [[9.266, 8.468, 11.934], [7.666, 8.306, 12.485], [7.368, 7.331, 17.268], [2.631, 7.841, 9.484], [8.864, 7.868, 6.449], [10.322, 2.18, 11.986], [1.967, 7.228, 10.874], [5.533, 2.681, 6.786], [7.373, 4.471, 6.146], [2.384, 2.802, 9.002], [10.068, 9.966, 11.813], [9.236, 3.929, 10.414], [5.46, 4.735, 11.884], [10.433, 10.126, 8.677], [3.281, 9.341, 9.594], [8.871, 1.108, 10.005], [8.955, 8.353, 10.3], [3.186, 1.596, 9.751], [7.86, 7.516, 9.488], [9.747, 3.645, 5.498], [7.304, 3.575, 8.591], [9.928, 2.061, 5.878], [6.42, 7.852, 10.208], [10.068, 6.975, 12.003], [4.35, 5.27, 8.906], [6.373, 3.944, 7.297], [3.23, 9.825, 13.63], [0.784, 9.171, 7.665], [3.167, 4.187, 8.787], [1.09, 6.368, 11.944], [9.388, 4.456, 13.937], [6.188, 0.344, 5.768], [8.029, 0.079, 7.613], [1.421, 7.861, 8.351], [0.142, 3.49, 11.044], [2.064, 2.247, 7.539], [4.922, 0.519, 8.12], [6.337, 7.578, 11.828], [10.311, 8.581, 6.528], [8.949, 4.845, 6.279], [3.718, 6.763, 8.986], [1.597, 6.56, 13.493], [6.187, 8.235, 18.044], [8.503, 4.536, 9.138], [4.165, 0.276, 9.58], [1.906, 10.106, 6.982], [2.13, 1.106, 6.405], [9.299, 0.917, 11.602], [5.07, 1.144, 6.62], [5.334, 5.141, 7.638], [4.616, 8.973, 13.876], [6.468, 6.01, 12.224], [5.166, 0.312, 10.812], [7.92, 5.921, 9.662], [7.746, 10.481, 6.007], [3.649, 1.097, 5.822], [9.071, 6.394, 5.774], [5.072, 4.968, 10.308], [8.094, 0.862, 12.709], [9.815, 1.931, 7.507], [0.899, 1.515, 5.407], [10.302, 0.169, 15.3], [9.45, 4.824, 7.836], [9.256, 0.728, 8.446], [8.181, 7.773, 7.934], [7.981, 8.925, 5.568], [4.175, 4.881, 12.876], [8.771, 7.324, 18.164], [8.751, 1.072, 5.29], [3.393, 4.718, 17.747], [4.414, 4.422, 18.994], [1.036, 3.014, 9.81], [10.329, 3.33, 19.782], [7.084, 9.241, 25.281], [5.472, 7.883, 20.413], [8.834, 6.657, 24.182], [5.332, 1.405, 24.179], [5.317, 2.536, 20.07], [5.332, 6.655, 24.183], [10.233, 8.711, 20.849], [7.022, 5.005, 21.546], [7.42, 8.941, 20.442], [8.795, 7.418, 20.212], [1.602, 8.33, 18.5], [1.831, 0.036, 25.65], [2.973, 6.183, 17.121], [0.087, 5.248, 23.702], [5.387, 1.308, 21.96], [0.083, 9.244, 25.282], [1.832, 6.655, 24.186], [0.08, 10.498, 23.697], [5.425, 1.995, 17.982], [1.849, 6.363, 22.044], [3.581, 10.493, 23.695], [0.083, 3.992, 25.283], [7.084, 2.518, 23.891], [1.83, 2.842, 25.707], [5.332, 6.48, 22.048], [6.276, 3.972, 17.488], [6.861, 1.077, 19.882], [10.07, 5.112, 16.274], [8.834, 8.093, 25.709], [2.19, 3.931, 20.902], [5.332, 0.034, 25.652], [7.003, 10.496, 21.627], [0.084, 7.774, 23.891], [6.972, 3.734, 19.415], [7.942, 0.135, 17.353], [8.831, 0.034, 25.656], [3.579, 5.272, 21.495], [8.834, 1.406, 24.181], [3.583, 9.242, 25.28], [0.257, 0.047, 21.528], [1.833, 8.095, 25.71], [5.288, 9.235, 21.907], [5.229, 3.964, 21.529], [7.085, 10.492, 23.696], [3.582, 7.768, 23.894], [2.119, 9.312, 21.434], [8.762, 6.38, 21.983], [10.387, 2.1, 17.365], [3.665, 0.09, 21.471], [0.082, 2.526, 23.888], [1.664, 2.498, 19.337], [0.398, 0.767, 19.649], [7.084, 7.768, 23.892], [8.83, 5.284, 25.653], [6.172, 10.465, 18.162], [8.874, 0.777, 21.969], [4.564, 9.593, 19.539], [5.333, 2.842, 25.706], [3.579, 5.241, 23.7], [1.614, 7.702, 20.428], [1.834, 1.212, 22.088], [7.08, 5.242, 23.698], [3.582, 2.519, 23.892], [5.331, 5.283, 25.656], [3.582, 3.99, 25.283], [8.834, 2.843, 25.709], [1.83, 1.407, 24.178], [6.722, 5.856, 17.108], [5.333, 8.093, 25.706], [7.083, 3.99, 25.281], [1.833, 5.285, 25.662], [4.985, 8.142, 12.508], [4.189, 7.895, 15.08], [8.545, 3.765, 21.731], [3.606, 1.612, 15.978], [4.678, 1.995, 14.445], [3.495, 1.656, 20.131], [0.571, 10.464, 17.445], [5.916, 9.94, 14.142], [8.103, 9.855, 14.807], [5.873, 1.297, 12.551], [4.261, 4.071, 16.487], [10.485, 4.564, 21.498], [0.61, 6.359, 17.616], [10.198, 3.05, 15.44], [4.83, 10.22, 16.721], [2.351, 1.402, 17.737], [0.932, 4.755, 11.705], [1.788, 3.358, 15.084], [3.58, 6.909, 20.148], [7.891, 3.129, 16.851], [0.465, 7.647, 15.819], [9.623, 8.578, 13.732], [0.115, 6.314, 19.865], [3.692, 8.443, 17.183], [6.962, 6.419, 20.086], [3.069, 5.17, 14.555], [1.228, 9.164, 14.34], [1.917, 4.172, 18.126], [2.258, 9.779, 16.207], [7.809, 7.879, 15.8], [6.159, 3.321, 12.06], [9.459, 6.373, 14.557], [8.677, 2.226, 18.718]]}, "structure_after_r2SCAN": {"cell_angstrom": [10.5, 10.5, 31.0], "elements": "Si O Si Si Si O O O O Si O O Si O O O O O Si O O Si O O Si Si O Si O Si O O O O Si O O Si O Si O O O Si Si O Si Si Si O Si O O O Si O O O O O O O O Si O O O O O Si O O O Hf Hf Hf Hf Hf Hf O Hf O Hf O O O O O Hf Hf O O O O Hf O O O Hf O O O O O Hf O O O O Hf Hf Hf Hf O O O O O O O O Hf O Hf O O O Hf O O O O Hf O O O O Hf O Hf O O Hf O O O O Ce O O Gd O Gd Gd O Ce Gd Ce O O O O O O O O O Ce O Gd Ce O O O O Ce Gd", "tags": "111101100011101111100011001001100010010001111001001111000110010000110111121221211111212122211222211112121211212212112211112112211122112222221222111111111111111111111111111111111", "positions_angstrom": [[9.276, 8.587, 11.836], [7.669, 8.491, 12.395], [7.444, 7.617, 17.028], [2.654, 7.871, 9.444], [8.864, 7.868, 6.449], [10.368, 2.271, 11.992], [1.981, 7.324, 10.854], [5.533, 2.681, 6.786], [7.373, 4.471, 6.146], [2.384, 2.802, 9.002], [10.128, 10.07, 11.716], [9.241, 3.965, 10.41], [5.586, 4.874, 11.827], [10.433, 10.126, 8.677], [3.288, 9.367, 9.572], [8.886, 1.184, 9.983], [8.95, 8.436, 10.232], [3.189, 1.607, 9.768], [7.865, 7.536, 9.46], [9.747, 3.645, 5.498], [7.304, 3.575, 8.591], [9.928, 2.061, 5.878], [6.422, 7.929, 10.128], [10.046, 7.059, 11.902], [4.35, 5.27, 8.906], [6.373, 3.944, 7.297], [3.254, 10.056, 13.315], [0.784, 9.171, 7.665], [3.167, 4.187, 8.787], [1.07, 6.458, 11.862], [9.366, 4.634, 13.688], [6.188, 0.344, 5.768], [8.029, 0.079, 7.613], [1.421, 7.861, 8.351], [0.162, 3.567, 11.008], [2.064, 2.247, 7.539], [4.922, 0.519, 8.12], [6.353, 7.727, 11.744], [10.311, 8.581, 6.528], [8.949, 4.845, 6.279], [3.718, 6.763, 8.986], [1.543, 6.692, 13.41], [6.285, 8.563, 17.796], [8.492, 4.556, 9.131], [4.17, 0.291, 9.564], [1.906, 10.106, 6.982], [2.13, 1.106, 6.405], [9.354, 1.021, 11.548], [5.07, 1.144, 6.62], [5.334, 5.141, 7.638], [4.608, 9.194, 13.647], [6.537, 6.18, 12.19], [5.204, 0.336, 10.772], [7.933, 5.948, 9.68], [7.746, 10.481, 6.007], [3.649, 1.097, 5.822], [9.071, 6.394, 5.774], [5.142, 5.016, 10.272], [8.146, 0.978, 12.644], [9.815, 1.931, 7.507], [0.899, 1.515, 5.407], [10.382, 0.444, 14.946], [9.45, 4.824, 7.836], [9.256, 0.728, 8.446], [8.181, 7.773, 7.934], [7.981, 8.925, 5.568], [4.268, 5.011, 12.769], [8.891, 7.671, 17.855], [8.751, 1.072, 5.29], [3.554, 5.047, 17.539], [4.491, 4.847, 18.868], [1.033, 3.028, 9.797], [10.57, 3.807, 19.372], [7.273, 9.68, 24.88], [5.664, 8.283, 20.057], [9.023, 7.096, 23.781], [5.521, 1.845, 23.778], [5.519, 2.939, 19.778], [5.521, 7.094, 23.782], [10.408, 9.118, 20.497], [7.213, 5.424, 21.194], [7.616, 9.335, 20.101], [8.972, 7.824, 19.877], [1.745, 8.722, 18.196], [2.02, 0.475, 25.249], [3.074, 6.505, 16.967], [0.276, 5.688, 23.302], [5.586, 1.715, 21.6], [0.272, 9.683, 24.881], [2.021, 7.095, 23.785], [0.268, 10.937, 23.297], [5.535, 2.354, 17.694], [2.074, 6.789, 21.67], [3.77, 10.932, 23.294], [0.272, 4.431, 24.883], [7.273, 2.958, 23.491], [2.019, 3.281, 25.306], [5.512, 6.906, 21.664], [6.447, 4.218, 17.109], [7.037, 1.45, 19.521], [10.278, 5.317, 15.932], [9.023, 8.532, 25.308], [2.357, 4.339, 20.631], [5.521, 0.473, 25.251], [7.193, 10.898, 21.251], [0.273, 8.213, 23.49], [7.104, 4.102, 19.031], [8.001, 0.348, 16.928], [9.02, 0.474, 25.255], [3.802, 5.671, 21.056], [9.023, 1.845, 23.78], [3.772, 9.681, 24.879], [0.412, 0.445, 21.182], [2.022, 8.535, 25.309], [5.485, 9.652, 21.545], [5.45, 4.379, 21.224], [7.274, 10.931, 23.295], [3.771, 8.207, 23.493], [2.283, 9.761, 21.066], [8.936, 6.799, 21.633], [10.452, 2.331, 16.977], [3.872, 0.47, 21.091], [0.271, 2.965, 23.488], [1.847, 2.766, 19.097], [0.375, 1.212, 19.345], [7.273, 8.208, 23.492], [9.019, 5.723, 25.252], [6.28, 10.84, 17.832], [9.04, 1.211, 21.613], [4.723, 10.016, 19.229], [5.522, 3.281, 25.305], [3.768, 5.68, 23.299], [1.782, 8.119, 20.116], [1.962, 1.67, 21.66], [7.269, 5.682, 23.297], [3.771, 2.958, 23.491], [5.52, 5.722, 25.255], [3.77, 4.43, 24.882], [9.023, 3.282, 25.308], [2.019, 1.847, 23.777], [6.834, 6.129, 16.915], [5.522, 8.532, 25.305], [7.272, 4.429, 24.88], [2.022, 5.724, 25.262], [4.97, 8.256, 12.367], [4.15, 8.172, 14.884], [8.732, 4.178, 21.272], [3.598, 1.927, 15.77], [4.796, 2.277, 14.314], [3.713, 2.072, 19.828], [0.58, 10.682, 17.135], [5.905, 10.128, 13.944], [8.105, 10.08, 14.598], [5.906, 1.484, 12.425], [4.428, 4.424, 16.283], [10.712, 4.973, 21.136], [0.729, 6.616, 17.329], [10.228, 3.2, 15.073], [4.898, 10.557, 16.465], [2.395, 1.553, 17.601], [0.964, 4.846, 11.63], [1.928, 3.449, 14.834], [3.766, 7.374, 19.777], [8.055, 3.414, 16.485], [0.566, 8.011, 15.645], [9.654, 8.705, 13.583], [0.291, 6.728, 19.575], [3.722, 8.818, 16.932], [7.152, 6.816, 19.744], [3.091, 5.341, 14.39], [1.265, 9.427, 14.047], [2.136, 4.328, 17.802], [2.34, 10.15, 15.869], [7.827, 8.053, 15.515], [6.367, 3.515, 12.033], [9.457, 6.567, 14.353], [8.901, 2.627, 18.513]]}, "run_times": ["melt and quench of 2 cells with the learned potential PET-MAD, 64 runs (177 atoms): 2,506 to 5,642 s each on 4 vCPUs (AMD EPYC, Intel Xeon).", "r²SCAN relaxation in VASP, 128 runs (177 atoms): 2,319 to 20,330 s each on 16 vCPUs (AMD EPYC, Intel Xeon).", "HSE06 single point in VASP, 4 runs (177 atoms): 1,984 to 5,320 s each on 16 vCPUs (AMD EPYC)."]}